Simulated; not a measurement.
{"formula": "Sr2Fe2O5", "space_group": "Pbcm", "property": "band gap", "method": {"name": "HSE06, without phonons or spin–orbit coupling", "program": "dft", "known_error": "In our tests on 44 magnetic insulators of 3d metals, HSE06 missed the measured gap, mostly an edge of absorption, by 0.7 eV on average, and was usually too wide."}, "notes": ["The least direct gap is taken within one spin.", "Excitations within a partly filled d shell can absorb light far below this gap.", "Coordinates of k are in the reciprocal axes of the conventional cell.", "The remaining notes are on the crystal's structure and ground state.", "r²SCAN+U can choose the wrong magnetic order, or give one to a crystal that really has none."], "values": {"band_gap_eV": 3.25, "gap_type": "between opposite spins", "valence_top_at": "Γ", "conduction_bottom_at": "zone-boundary point k = (0.5, 0, 0)", "least_direct_gap_eV": 3.29, "least_direct_gap_at": "Γ", "sizes_of_the_largest_moments_within_atomic_spheres_μB": {"Fe": 3.96, "O": 0.12}}, "measured": ["Measured on Sr2Fe2O5 (Ima2): band gap 2.0 eV (film, optical transmission edge).", "Measured on Sr2Fe2O5 (Pnma): ordered moment 4.5 μB (for Fe, 77 K)."], "structure": {"cell": {"a": 5.545, "b": 11.409, "c": 15.475}, "sites": [["Sr", "8e", 0.005, 0.2415, 0.1086], ["Sr", "8e", 0.4937, 0.0084, 0.1087], ["Fe", "4a", 0, 0, 0], ["Fe", "4c", 0.4997, 0.25, 0], ["Fe", "4d", 0.0406, 0.4657, 0.25], ["Fe", "4d", 0.459, 0.7843, 0.25], ["O", "4d", 0.1246, 0.8199, 0.25], ["O", "4d", 0.375, 0.43, 0.25], ["O", "8e", 0.0156, 0.0254, 0.1397], ["O", "8e", 0.2507, 0.1243, 0.5103], ["O", "8e", 0.2493, 0.6256, 0.5065], ["O", "8e", 0.488, 0.2245, 0.1396]], "relaxed_in": "r²SCAN+U (U = 2.5 eV on Fe)", "starting_structure": "a calculated one from the Materials Project"}, "ground_state": {"method": "r²SCAN+U", "program": "dft", "energy_above_hull_meV_per_atom": 0, "band_gap_eV": 2.27, "magnetic_order": "ferrimagnetic"}, "notes_on_the_results": {"notes": ["The valence top is in the spin of the positive moments, and the conduction bottom in the other.", "The remaining notes are on the crystal's structure and ground state.", "Its opposed Fe moments are equal, as in an antiferromagnet, and it counts as ferrimagnetic only because no symmetry relates their sites."]}, "run_times": {"this_property": ["HSE06 single point with band energies (72 atoms, 6 k-points, bands at 2 k-points, spin-polarised): 97 s on 32 vCPUs (AMD EPYC)."]}}